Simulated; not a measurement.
{"formula": "W2Co21B6", "space_group": "Fm-3m", "property": "electric field gradients and quadrupole couplings", "method": {"name": "r²SCAN", "program": "dft", "known_error": "In our tests on 74 crystals, none a known magnet or with a U, 83 quadrupole couplings lay typically 10% from the measured ones, but small ones can be far off, and in four salts with nearly degenerate d orbitals Fe's Mössbauer splittings were mostly 1.6 to 3 times too large."}, "notes": ["The gradients are for atoms at rest. Vzz is the tensor's principal value of largest size. A coupling is the size of eQVzz/h, for the isotope's tabulated quadrupole moment Q (Stone, IAEA, INDC(NDS)-0833, 2021). A site's number counts its element's sites in the structure's order.", "Spin–orbit coupling is left out, which can move the gradients at and beside W. In our tests it moved some heavy elements' by next to nothing, and Bi's in Bi₂Se₃ by over half.", "The gradients are those of the magnetic state, whose order, uneven filling of the orbitals or slight distortion can give a site a gradient or an asymmetry that the structure's symmetry forbids. Where it makes a site's atoms differ, the largest is given. An NQR line leaves out the hyperfine field of that order, which would split it.", "The remaining notes are on the crystal's structure and ground state.", "r²SCAN puts the magnetic metals Cr, Fe and Co too low in energy beside many of their compounds, so one that has been made can seem unstable, most of all where that element is among its competing phases.", "r²SCAN can give a metal moments that are too large, or that the real one lacks, and can choose the wrong order."], "caution": "Some of these results are doubtful; see the notes after them.", "structure": {"cell": {"a": 10.405}, "sites": [["W", "8c", 0.25, 0.25, 0.25], ["Co", "4a", 0, 0, 0], ["Co", "32f", 0.3822, 0.3822, 0.3822], ["Co", "48h", 0, 0.1713, 0.1713], ["B", "24e", 0.275, 0, 0]], "relaxed_in": "r²SCAN", "starting_structure": "a measured one from the Crystallography Open Database"}, "values": {"sites": {"W": {"Vzz_1e21_V_per_m2": 0.0}, "Co1": {"Vzz_1e21_V_per_m2": 0.0}, "Co2": {"Vzz_1e21_V_per_m2": 3.72, "asymmetry": 0.0, "isotope": "59Co", "quadrupole_coupling_size_MHz": 37.8, "highest_NQR_line_MHz": 8.1}, "Co3": {"Vzz_1e21_V_per_m2": 4.3, "asymmetry": 0.47, "isotope": "59Co", "quadrupole_coupling_size_MHz": 43.7, "highest_NQR_line_MHz": 9.14}, "B": {"Vzz_1e21_V_per_m2": 0.36, "asymmetry": 0.0, "Vzz_axis": "along ⟨100⟩", "isotope": "11B", "quadrupole_coupling_size_MHz": 0.356, "highest_NQR_line_MHz": 0.178}}}, "ground_state": {"method": "r²SCAN", "program": "dft", "energy_above_hull_meV_per_atom": 23, "magnetic_order": "ferromagnetic"}, "notes_on_the_results": {"notes": ["Among the atoms of B, Vzz lies along 3 different directions.", "By Löwdin's projections, B's p orbital along the axis of Vzz holds 0.97 electrons, and the two across it 1.01 each on average. These counts move charge from anions to cations, so they compare only between sites with like neighbours, and to about 0.03 electron. In our tests an imbalance of under 0.2 electron followed the gradient poorly.", "At Co2 and Co3, a coarser mesh of k-points may change the gradient by up to a quarter, or by 0.04 × 10²¹ V/m² where it is small."]}, "run_times": {"this_property": ["r²SCAN single point with electric field gradients, 2 runs (29 atoms, spin-polarised): 6.4 min (7×7×7 k-mesh) and 8.0 min (6×6×6 k-mesh) on 16 vCPUs (AMD EPYC).", "r²SCAN single point (29 atoms, 7×7×7 k-mesh, spin-polarised): 6.2 min on 16 vCPUs (AMD EPYC).", "Together these used 5.5 vCPU-hours."]}}